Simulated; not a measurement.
{"formula": "MgNi4In", "space_group": "F-43m", "property": "electric field gradients and quadrupole couplings", "method": {"name": "r²SCAN", "program": "our DFT code", "known_error": "In our tests on 74 crystals, 83 quadrupole couplings of various elements lay typically 10% from the measured ones, and within 25% four times in five, though small ones can be far off."}, "notes": ["The gradients are for atoms at rest. Vzz is the tensor's principal value of largest size. A coupling is the size of eQVzz/h, for the isotope's tabulated quadrupole moment Q (Stone, IAEA, INDC(NDS)-0833, 2021).", "Spin–orbit coupling is left out, which can move the gradients at and beside In. In our tests it moved some heavy elements' by next to nothing, and Bi's in Bi₂Se₃ by over half.", "The gradient at Ni is less sure than the known error says. In our repeats of gradients over 0.3 × 10²¹ V/m² that passed our other checks, our DFT code's and VASP's sizes differed by over a quarter at 17 of 48 sites of Ni and 12 of 44 of Ir, against 4% of all others."], "structure": {"cell": {"a": 6.803}, "sites": [["Mg", "4a", 0, 0, 0], ["Ni", "16e", 0.625, 0.625, 0.625], ["In", "4c", 0.25, 0.25, 0.25]], "relaxed_in": "r²SCAN", "starting_structure": "a calculated one from the Alexandria database"}, "values": {"sites": {"Mg": {"Vzz_1e21_V_per_m2": 0.0}, "Ni": {"Vzz_1e21_V_per_m2": -3.22, "asymmetry": 0.0, "Vzz_axis": "along ⟨111⟩", "isotope": "61Ni", "quadrupole_coupling_size_MHz": 12.6, "highest_NQR_line_MHz": 6.32}, "In": {"Vzz_1e21_V_per_m2": 0.0}}}, "ground_state": {"method": "r²SCAN", "program": "our DFT code", "energy_above_hull_meV_per_atom": 25, "magnetic_order": "none"}, "notes_on_the_results": {"notes": ["Among the atoms of Ni, Vzz lies along 4 different directions.", "By Löwdin's projections, Ni's d orbitals hold 8.93 electrons, and dxy + dx²−y² − (dxz + dyz)/2 − dz² is +0.10, with z along the axis of Vzz. These counts move charge from anions to cations, so they compare only between sites with like neighbours, and to about 0.03 electron. A positive imbalance makes Vzz more positive, but uneven p orbitals, which aren't counted, often outweigh it."]}, "run_times": {"this_property": ["Our DFT code, r²SCAN single point with electric field gradients, 2 runs (6 atoms): 14 s (13×13×13 k-mesh) and 24 s (17×17×17 k-mesh) on 4 vCPUs (AMD EPYC).", "Our DFT code, r²SCAN single point (6 atoms, 10×10×10 k-mesh): 10 s on 4 vCPUs (AMD EPYC).", "Together these used 3.2 vCPU-minutes."]}}